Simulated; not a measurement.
{"formula": "Ga2SbSe4", "space_group": "P4/nnc", "property": "point defect", "of": {"defect": "Br on Se's site"}, "method": {"name": "r²SCAN+rVV10 supercell at one k-point, searched from several starting structures in PBEsol, corrected for its size, and set against HSE06's band edges", "program": "VASP 6.6.1, with our DFT code for the band edges and the permittivity, and pydefect 0.10.1 for the correction"}, "notes": ["Charges from +1 to −3 were calculated, in a supercell of 56 atoms whose images lie 10.8 Å apart. There, at one mean-value k-point, away from Γ, VASP relaxed 20 defect structures with PBEsol, and then, with r²SCAN+rVV10, the best at each charge that the defect held. A relaxation stops, often at its first step in the second functional, once it is predicted to gain under 4 meV more in the first or 8 meV in the second, and that gain is counted. One that runs out of steps may have up to 50 meV left. The size correction (after Kumagai and Oba) uses a static permittivity of 11 to 27 by axis.", "The remaining notes are on the crystal's structure and ground state.", "The gap in r²SCAN+rVV10 is typically 20 to 30% too narrow, by our tests."], "caution": "Some of these results are doubtful; see the notes after them.", "values": {"host_band_gap_eV": 2.48, "stable_charges": [1, -3], "transition_levels": [{"charges": "+1/-3", "above_valence_band_eV": 1.7, "below_conduction_band_eV": 0.79}], "formation_energy_with_fermi_level_at_valence_band_top_eV": {"+1": -0.34, "-1": 3.31, "-2": 4.88, "-3": 6.44}, "formation_energy_with_fermi_level_in_mid_gap_eV": 0.9, "growth_for_these_energies": {"favours_the_defect": "most", "chemical_potentials_from_elements_at_0_K_eV": {"Br": -1.08, "Se": -0.52}, "in_equilibrium_with": ["Br₂ gas at 1000 K and 1 bar", "elemental Sb", "solid Ga₂Se₃ from the Materials Project"]}, "capture_of_a_carrier": {"charge_before": -3, "captures": "hole", "zero_phonon_line_eV": 1.55, "relaxation_energy_eV": 0.19, "mean_phonon_energy_meV": 21, "huang_rhys_factor": 9.1, "classical_barrier_to_nonradiative_capture_eV": 2.46, "emission_peak_if_radiative_eV": 1.36, "emission_width_at_300_K_eV": 0.24}}, "structure": {"origin_choice": 2, "cell": {"a": 7.666, "c": 12.523}, "sites": [["Ga", "4c", 0.25, 0.75, 0.75], ["Ga", "4d", 0.25, 0.75, 0], ["Sb", "4e", 0.25, 0.25, 0.128], ["Se", "16k", 0.0746, 0.585, 0.126]], "relaxed_in": "r²SCAN+rVV10", "starting_structure": "a guess, made by putting other elements into another crystal's structure, and relaxing or resizing it with learned potentials"}, "ground_state": {"method": "r²SCAN+rVV10", "program": "our DFT code", "energy_above_hull_meV_per_atom": 0, "magnetic_order": "none"}, "notes_on_the_results": {"notes": ["Aligned by the mean electrostatic potential, HSE06's valence-band top lies 0.20 eV below r²SCAN+rVV10's, and its conduction-band bottom 0.26 eV above r²SCAN+rVV10's, whose gap is 2.02 eV with the supercell's settings. These values leave out spin–orbit coupling, which narrows the ground state's gap by 0.07 eV. Unless it is said below, a deep level stays put while those edges move, so its depth changes by that edge's shift.", "The level (+1/−3) takes more than one electron at once (negative U), and there the charge 0 lies 0.24 eV higher with its electron self-trapped (and its self-interaction taken out), −1 lies 0.26 eV higher and −2 lies 0.14 eV higher.", "At a charge of +1, it has 2 Ga at 2.53 Å, where Se had 2 Ga at 2.42 Å and 1 Sb at 2.90 Å (of which 1 Sb is now 3.24 Å away). At a charge of −3, it has 2 Sb at 2.89 to 3.50 Å, 2 Ga at 3.12 to 3.35 Å and 3 Se at 3.18 to 3.52 Å, where Se had 2 Ga at 2.42 Å, 1 Sb at 2.90 Å and 1 Se at 3.56 Å, and lies 1.4 Å off the site, and one Sb atom has moved 1.4 Å towards the defect's site.", "At a charge of −1 it or the atoms near it can rearrange, but the best such structure that was found misses being stable by 0.26 eV where it comes nearest: it has 2 Ga at 2.43 to 2.94 Å, where Se had 2 Ga at 2.42 Å and 1 Sb at 2.90 Å (of which 1 Sb is now 3.55 Å away), and lies 1.0 Å off the site, and one Ga atom has moved 0.8 Å off its site.", "At a charge of −3 the defect can capture a hole from the valence-band top, which frees 1.55 eV. The atoms then move, by 2.8 amu^½ Å in mass-weighted distance, and give 0.19 eV to phonons, so the emission peaks at 1.36 eV. Of that relaxation, 0.10 eV is the correction for the cell's size, mostly for the ions' polarisation beyond it. The motion and its forces are only those within the cell. By the forces that set off that motion, the phonons' mean energy is 21 meV, and so the Huang–Rhys factor is 9.1. That makes the band 0.15 eV wide at half its height in the cold, and 0.24 eV at 300 K. The two states' parabolas cross 2.5 eV up, which is the classical barrier to capture without light. Any error in HSE06's gap passes into these energies. This capture is at the level (−2/−3), 1.55 eV above the valence-band top and 0.93 eV below the conduction-band bottom. That isn't among the levels above, since the state at a charge of −2 misses being stable by 0.14 eV where it comes nearest. In that state, with one unpaired electron and 58% of the atoms' spin on one Sb and one Ga, it has 2 Sb at 2.90 to 3.49 Å, 2 Ga at 3.04 to 3.33 Å and 2 Se at 3.22 to 3.37 Å, where Se had 2 Ga at 2.42 Å and 1 Sb at 2.90 Å, and lies 1.3 Å off the site, and one Sb atom has moved 1.4 Å towards the defect's site. Stiff modes rule the phonons' mean energy, so the Huang–Rhys factor is a lower bound. The hole is taken from its band's edge, though by this method it first traps itself in this crystal, by perhaps 0.19 eV, which would lower the zero-phonon line by as much. In our tests in GaN, this method's emission peaks were 0.15 to 0.9 eV too low.", "With the Fermi level at the valence-band top, the formation energy is 1.59 eV at a charge of 0. By these runs that charge is never stable.", "Br₂ is taken as no richer than at 1000 K and 1 bar, and all else is at 0 K. With the Fermi level less than 0.34 eV above the valence-band top, or less than 0.34 eV below the conduction-band bottom, its energy is below zero, so it would form until it had pushed the Fermi level back.", "Only the nearest neighbours are listed, so longer bonds may be left out. HSE06 often makes so wide a gap too narrow, by a few tenths of an eV or, in the widest, by over 2 eV, so levels may lie further from one edge or both than is given, and one just inside the true gap may be missed. The edges' error also passes into the formation energies of charged states, and of those with a shallow or localised carrier."], "on_the_method": {"known_error": "Twenty donors' levels were 0.15 eV from measured ones on average, but the seven deeper than 0.1 eV were 0.4 off and the worst 1.4; formation energies were 0.5 eV off for Schottky and Frenkel pairs, nearly all in halides, and a like calculation of neutral oxygen vacancies was 0.8 eV off."}}, "run_times": {"this_property": ["Our DFT code, r²SCAN single point (28 atoms, 18 k-points): 26 s on 4 vCPUs (Intel Xeon).", "Our DFT code, r²SCAN single point (28 atoms, 75 k-points): 8 s on 16 vCPUs (AMD EPYC).", "Our DFT code, r²SCAN single point with band energies (28 atoms, 18 k-points, bands at 24 k-points): 14 s on 16 vCPUs (AMD EPYC).", "Our DFT code, r²SCAN single point with band energies, 2 runs (28 atoms): 25 s (18 k-points, bands at 3 k-points) and 49 s (32 k-points, bands at 4 k-points) on 4 vCPUs (Intel Xeon).", "Our DFT code, HSE06 single point with band energies (28 atoms, 18 k-points, bands at 2 k-points): 3.5 min on 32 vCPUs (Intel Xeon).", "Our DFT code, r²SCAN DFPT Γ-point phonons, permittivity and Born charges with their ground state (28 atoms, 36 k-points, further k-points of its own for the field's response): 1.7 min on 16 vCPUs (AMD EPYC).", "pydefect, finite-size charge corrections, 37 runs: 2 to 4 s each on 4 vCPUs, summing to 1.8 min.", "Its runs, timed or not, include those on the perfect crystal, and any on an element, but not those behind its hull of competing phases."]}}